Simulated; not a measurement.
{"formula": "MgNiIn", "space_group": "Fddd", "property": "electric field gradients and quadrupole couplings", "method": {"name": "r²SCAN", "program": "our DFT code", "known_error": "In our tests on 74 crystals, 83 quadrupole couplings of various elements lay typically 10% from the measured ones, and within 25% four times in five, though small ones can be far off."}, "notes": ["The gradients are for atoms at rest. Vzz is the tensor's principal value of largest size. A coupling is the size of eQVzz/h, for the isotope's tabulated quadrupole moment Q (Stone, IAEA, INDC(NDS)-0833, 2021).", "Spin–orbit coupling is left out, which can move the gradients at and beside In. In our tests it moved some heavy elements' by next to nothing, and Bi's in Bi₂Se₃ by over half.", "The gradient at Ni is less sure than the known error says. In our repeats of gradients over 0.3 × 10²¹ V/m² that passed our other checks, our DFT code's and VASP's sizes differed by over a quarter at 17 of 48 sites of Ni and 12 of 44 of Ir, against 4% of all others."], "caution": "Some of these results are doubtful; see the notes after them.", "values": {"sites": {"Mg": {"Vzz_1e21_V_per_m2": -2.52, "asymmetry": 0.4, "isotope": "25Mg", "quadrupole_coupling_size_MHz": 12.1, "highest_NQR_line_MHz": 3.53}, "Ni": {"Vzz_1e21_V_per_m2": -3.22, "asymmetry": 0.09, "isotope": "61Ni", "quadrupole_coupling_size_MHz": 12.6, "highest_NQR_line_MHz": 6.32}, "In": {"Vzz_1e21_V_per_m2": -15.4, "asymmetry": 0.55, "Vzz_axis": "at 32° to its shortest bond (to Ni)", "isotope": "115In", "quadrupole_coupling_size_MHz": 287, "highest_NQR_line_MHz": 46.6}}}, "structure": {"origin_choice": 2, "cell": {"a": 5.083, "b": 9.035, "c": 17.924}, "sites": [["Mg", "16f", 0.125, 0.2849, 0.125], ["Ni", "16g", 0.125, 0.125, 0.2531], ["In", "16g", 0.125, 0.125, 0.54]], "relaxed_in": "r²SCAN", "starting_structure": "a calculated one from the Alexandria database"}, "ground_state": {"method": "r²SCAN", "program": "our DFT code", "energy_above_hull_meV_per_atom": 0, "magnetic_order": "none"}, "notes_on_the_results": {"notes": ["By Löwdin's projections, In's p orbital along the axis of Vzz holds 1.10 electrons, and the two across it 0.85 each on average. These counts move charge from anions to cations, so they compare only between sites with like neighbours, and to about 0.03 electron. In our tests such counts followed large changes of a gradient, but not always those of about 10%.", "At Mg and Ni, a coarser mesh of k-points may change the gradient by up to a quarter, or by 0.04 × 10²¹ V/m² where it is small."]}, "run_times": {"this_property": ["Our DFT code, r²SCAN single point with electric field gradients, 2 runs (12 atoms): 11 s (480 k-points) and 21 s (1,029 k-points) on 16 vCPUs (AMD EPYC).", "Our DFT code, r²SCAN single point (12 atoms, 480 k-points): 16 s on 16 vCPUs (AMD EPYC).", "Together these used 13 vCPU-minutes."]}}